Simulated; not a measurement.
{"material": "amorphous Ta₀.₆Si₀.₄O₂.₃ on Ge", "family": "amorphous insulators on silicon, germanium and other cubic channels", "design": {"channel": "Ge", "host": "Ta", "guest": "Si", "share": 0.4, "nitrogen": 0}, "what": "one cell of amorphous Ta₀.₆Si₀.₄O₂.₃", "formula": "Ta18O69Si12", "method": "Quenched from the melt with the learned potential PET-MAD, which also gave the vibrations, and relaxed with its cell in r²SCAN (our DFT code). The gap with vibrations is from one snapshot, so its difference from the gap at rest is noisy. A gap is at Γ. It passes over one filled level for every 20 anions, and up to as many empty ones that are spread over fewer than ten atoms. The optical permittivity is from r²SCAN in VASP.", "check_against_measurements": {"summary": "This method failed its check, against internal photoemission from one group on 12 channels and photoemission from seven groups on silicon. Between channels, a change in the insulator's conduction edge over the channel's valence edge was 0.68 eV off (root mean square), where 0.5 was allowed and predicting no change gives 0.70. A change of insulator was 0.69 eV off for electrons, against 0.64, and 0.87 for holes, against 0.92. Without silica, both were about twice as far off as predicting no change. Against internal photoemission, the conduction edges of insulators other than silica lay 0.5 eV too low on silicon, on average, and 0.5 eV too high on germanium. Barriers for holes were 0.7 eV too high on average, and Al₂O₃'s and HfO₂'s on silicon 0.9 to 2.3 eV too high. Nine of the alloy channels weren't compared, SiGe among them. The channel's gap, which the barrier for electrons subtracts, is unchecked, as are the density, the permittivity and the bonds.", "properties": {}}, "caveats": ["By our own rule, a cell is partly crystallised if its cations' strongest Bragg peak is over half a perfect crystal's. Glassy ones have 0.15 to 0.4 of it, and some lie between.", "The hybrid's gaps of these glasses can miss those of real films by about 2 eV either way. Silica's is 9.9 eV against a measured 8.9 (Afanas'ev and Stesmans, 2000)."], "quench_ps": 13.8, "partly_crystallised": false, "density_g_cm3": 5.161, "optical_permittivity_zz": 3.125, "gap_ev": {"r2scan": 4.243, "hse06": 5.321, "dielectric_dependent_pbe0": 6.757, "dielectric_dependent_pbe0_with_vibrations": 6.324}, "cations": {"Si": {"anions_around": 4.0, "median_bond_angstrom": 1.622}, "Ta": {"anions_around": 5.222, "median_bond_angstrom": 1.924}}, "largest_force_left_ev_angstrom": 0.035, "structure_from_learned_potential": {"lattice_angstrom": [[11.413, 0.0, 0.0], [0.0, 11.413, 0.0], [0.0, 0.0, 11.413]], "sites_fractional": [["Si", 0.1698, 0.584, 0.5181], ["O", 0.0592, 0.0772, 0.8445], ["O", 0.1568, 0.9433, 0.5343], ["O", 0.6693, 0.7092, 0.5614], ["Si", 0.3772, 0.1883, 0.462], ["Ta", 0.9154, 0.756, 0.7919], ["Ta", 0.5251, 0.7866, 0.5406], ["Ta", 0.8964, 0.0749, 0.8734], ["O", 0.9001, 0.5852, 0.1003], ["O", 0.1766, 0.5104, 0.91], ["O", 0.214, 0.7419, 0.7906], ["Ta", 0.915, 0.4442, 0.4632], ["O", 0.2507, 0.5502, 0.6315], ["O", 0.4776, 0.266, 0.1065], ["O", 0.0541, 0.5085, 0.5267], ["Ta", 0.9225, 0.8403, 0.2951], ["Ta", 0.4003, 0.4887, 0.4256], ["O", 0.4549, 0.1573, 0.3491], ["Si", 0.8152, 0.3592, 0.9139], ["O", 0.1083, 0.3316, 0.7514], ["O", 0.0514, 0.8506, 0.2012], ["O", 0.4725, 0.6021, 0.5062], ["O", 0.9032, 0.1614, 0.725], ["O", 0.3383, 0.2039, 0.8054], ["O", 0.8725, 0.2556, 0.19], ["Si", 0.5193, 0.5743, 0.1684], ["O", 0.3913, 0.3314, 0.4817], ["O", 0.2474, 0.5411, 0.4051], ["Ta", 0.2615, 0.593, 0.7941], ["Si", 0.0683, 0.8335, 0.5384], ["Si", 0.6302, 0.3755, 0.7257], ["O", 0.6074, 0.2037, 0.9253], ["O", 0.4926, 0.5019, 0.0507], ["O", 0.1578, 0.9548, 0.0343], ["Si", 0.1539, 0.0849, 0.5387], ["Si", 0.3706, 0.0935, 0.7197], ["O", 0.8451, 0.2239, 0.94], ["Ta", 0.194, 0.8075, 0.1027], ["O", 0.4722, 0.7072, 0.1812], ["O", 0.0059, 0.7985, 0.6625], ["Ta", 0.156, 0.1103, 0.0937], ["O", 0.2884, 0.8231, 0.2356], ["O", 0.6313, 0.4994, 0.6544], ["O", 0.0207, 0.1302, 0.5276], ["O", 0.6528, 0.1248, 0.1834], ["O", 0.7125, 0.3964, 0.0095], ["Ta", 0.3877, 0.82, 0.8374], ["O", 0.425, 0.1205, 0.5814], ["O", 0.9597, 0.0744, 0.0457], ["O", 0.1462, 0.7216, 0.502], ["O", 0.4091, 0.6377, 0.8374], ["O", 0.8076, 0.4829, 0.3428], ["Ta", 0.0395, 0.5279, 0.0125], ["O", 0.4877, 0.9447, 0.2274], ["O", 0.4264, 0.7858, 0.6636], ["Ta", 0.5982, 0.0378, 0.9137], ["Si", 0.7269, 0.6026, 0.6359], ["O", 0.1319, 0.6567, 0.0864], ["O", 0.3202, 0.803, 0.991], ["O", 0.8907, 0.899, 0.8598], ["O", 0.451, 0.8023, 0.3952], ["O", 0.7796, 0.7784, 0.2298], ["O", 0.8369, 0.552, 0.5677], ["O", 0.8586, 0.9999, 0.2562], ["O", 0.0523, 0.4037, 0.124], ["O", 0.1752, 0.2266, 0.9834], ["Ta", 0.1676, 0.2056, 0.8133], ["O", 0.3304, 0.9653, 0.7768], ["Si", 0.8978, 0.1739, 0.586], ["Si", 0.4304, 0.8211, 0.2556], ["O", 0.9602, 0.8703, 0.4545], ["Ta", 0.8141, 0.6116, 0.2324], ["O", 0.6569, 0.5774, 0.19], ["Ta", 0.4805, 0.1113, 0.1855], ["O", 0.2158, 0.1159, 0.6636], ["O", 0.7588, 0.3739, 0.7856], ["O", 0.5374, 0.8732, 0.8742], ["Ta", 0.5542, 0.3532, 0.9872], ["O", 0.8747, 0.3075, 0.5421], ["O", 0.7493, 0.0234, 0.9948], ["Ta", 0.8158, 0.1051, 0.1414], ["O", 0.4601, 0.4954, 0.2759], ["O", 0.7237, 0.0404, 0.7696], ["O", 0.0848, 0.1903, 0.2205], ["O", 0.0092, 0.367, 0.3458], ["O", 0.2412, 0.1468, 0.4445], ["O", 0.6191, 0.2572, 0.6459], ["O", 0.3026, 0.1041, 0.1612], ["Si", 0.0036, 0.3073, 0.2193], ["O", 0.7781, 0.6711, 0.7532], ["O", 0.5133, 0.0744, 0.7611], ["Ta", 0.6386, 0.0864, 0.6358], ["O", 0.5887, 0.9419, 0.5605], ["O", 0.527, 0.3912, 0.8248], ["O", 0.9415, 0.6734, 0.3289], ["O", 0.7802, 0.1013, 0.546], ["O", 0.9923, 0.6646, 0.8939], ["O", 0.4847, 0.0407, 0.0266], ["O", 0.9304, 0.4384, 0.9217]]}, "structure_after_r2scan": {"lattice_angstrom": [[12.056, -0.469, 0.198], [-0.469, 11.001, 0.02], [0.198, 0.02, 11.418]], "sites_fractional": [["Si", 0.1781, 0.5971, 0.4927], ["O", 0.0669, 0.1462, 0.879], ["O", 0.1354, 0.9582, 0.5697], ["O", 0.6735, 0.7154, 0.5525], ["Si", 0.3694, 0.1795, 0.4706], ["Ta", 0.914, 0.7641, 0.7895], ["Ta", 0.5314, 0.7795, 0.5407], ["Ta", 0.9153, 0.0998, 0.8656], ["O", 0.8786, 0.5703, 0.1042], ["O", 0.1325, 0.549, 0.89], ["O", 0.2268, 0.7333, 0.7553], ["Ta", 0.9177, 0.4688, 0.4393], ["O", 0.2576, 0.5511, 0.5961], ["O", 0.5106, 0.267, 0.1239], ["O", 0.059, 0.5245, 0.5024], ["Ta", 0.9239, 0.8203, 0.3115], ["Ta", 0.3842, 0.4884, 0.4391], ["O", 0.4578, 0.1577, 0.3661], ["Si", 0.8085, 0.3685, 0.8978], ["O", 0.2225, 0.3863, 0.775], ["O", 0.0505, 0.8426, 0.2199], ["O", 0.4812, 0.5941, 0.5101], ["O", 0.9305, 0.1739, 0.7098], ["O", 0.3551, 0.1847, 0.7927], ["O", 0.8774, 0.2276, 0.1801], ["Si", 0.5068, 0.5586, 0.179], ["O", 0.3778, 0.3267, 0.4986], ["O", 0.2559, 0.5584, 0.3817], ["Ta", 0.2468, 0.5702, 0.7725], ["Si", 0.0725, 0.8276, 0.5475], ["Si", 0.633, 0.3712, 0.7173], ["O", 0.6047, 0.1998, 0.9273], ["O", 0.4894, 0.4945, 0.0536], ["O", 0.1633, 0.9747, 0.064], ["Si", 0.1394, 0.1027, 0.5425], ["Si", 0.3984, 0.0707, 0.7219], ["O", 0.8428, 0.2341, 0.9295], ["Ta", 0.1873, 0.8101, 0.1181], ["O", 0.4644, 0.6942, 0.1943], ["O", 0.0181, 0.7608, 0.666], ["Ta", 0.2027, 0.1346, 0.1101], ["O", 0.2875, 0.8071, 0.239], ["O", 0.6416, 0.4971, 0.6427], ["O", 0.0195, 0.1394, 0.5001], ["O", 0.6577, 0.1137, 0.2125], ["O", 0.7136, 0.4085, 0.9954], ["Ta", 0.3699, 0.8007, 0.8382], ["O", 0.399, 0.0979, 0.5828], ["O", 0.909, 0.0402, 0.026], ["O", 0.161, 0.7413, 0.4894], ["O", 0.3779, 0.6166, 0.8433], ["O", 0.7856, 0.4566, 0.3438], ["Ta", 0.014, 0.5465, 0.0037], ["O", 0.481, 0.9378, 0.2382], ["O", 0.4505, 0.7764, 0.6747], ["Ta", 0.5879, 0.0241, 0.9298], ["Si", 0.7336, 0.6109, 0.6217], ["O", 0.1127, 0.6578, 0.098], ["O", 0.2881, 0.8015, 0.9863], ["O", 0.9055, 0.9276, 0.8113], ["O", 0.4403, 0.7944, 0.4083], ["O", 0.7788, 0.7568, 0.259], ["O", 0.84, 0.568, 0.5514], ["O", 0.86, 0.9752, 0.2636], ["O", 0.0312, 0.3986, 0.0864], ["O", 0.2456, 0.2355, 0.9846], ["Ta", 0.2079, 0.228, 0.8154], ["O", 0.3265, 0.9509, 0.771], ["Si", 0.9123, 0.1878, 0.5718], ["Si", 0.4206, 0.8077, 0.2685], ["O", 0.967, 0.8507, 0.4666], ["Ta", 0.7898, 0.5869, 0.2354], ["O", 0.6387, 0.5646, 0.1985], ["Ta", 0.499, 0.1115, 0.2063], ["O", 0.17, 0.1684, 0.6642], ["O", 0.7553, 0.3665, 0.7709], ["O", 0.5097, 0.8629, 0.8906], ["Ta", 0.5628, 0.354, 0.9856], ["O", 0.8959, 0.3258, 0.5318], ["O", 0.7026, 0.9916, 0.0266], ["Ta", 0.8036, 0.0714, 0.15], ["O", 0.447, 0.4766, 0.2888], ["O", 0.7284, 0.05, 0.7837], ["O", 0.0921, 0.2084, 0.1992], ["O", 0.9938, 0.3851, 0.3136], ["O", 0.2383, 0.1404, 0.4456], ["O", 0.6185, 0.2483, 0.6371], ["O", 0.3237, 0.1222, 0.1943], ["Si", 0.9967, 0.3061, 0.1961], ["O", 0.7808, 0.677, 0.7429], ["O", 0.5254, 0.0562, 0.7565], ["Ta", 0.6626, 0.0826, 0.6441], ["O", 0.5999, 0.9452, 0.5583], ["O", 0.5386, 0.3866, 0.8208], ["O", 0.9292, 0.6414, 0.3334], ["O", 0.7955, 0.1074, 0.5484], ["O", 0.969, 0.7054, 0.9212], ["O", 0.4802, 0.0436, 0.0442], ["O", 0.9148, 0.4646, 0.8936]]}, "run_times": ["r²SCAN and HSE06 on the channel's crystal in our DFT code (8 atoms): 44 s on 16 vCPUs (Intel Xeon).", "melt, quench and vibrations of the glass with PET-MAD, 6 runs (99 atoms): 1,942 to 2,043 s each on 4 vCPUs (AMD EPYC).", "r²SCAN relaxation of the glass in our DFT code, 6 runs (99 atoms): 217 to 488 s each on 16 vCPUs (AMD EPYC, Intel Xeon).", "levels of the glass in our DFT code, once with HSE06 and twice with dielectric-dependent PBE0, 6 runs (99 atoms): 219 to 528 s each on 16 vCPUs (AMD EPYC, Intel Xeon).", "melt and quench of the insulator on the channel with PET-MAD, 10 runs (236 atoms): 1,180 to 1,805 s each on 16 vCPUs (AMD EPYC).", "r²SCAN relaxation of the stack in our DFT code, 10 runs (236 atoms): 239 to 751 s each on 16 vCPUs (AMD EPYC, Intel Xeon)."]}